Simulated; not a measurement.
{"fragment": "Rh(cod)Cp", "formula": "RhC13H17", "covered_by": "(Cp)*, 2 in the cell, or 1.1 a nm²", "abbreviations": {"cod": "1,5-cyclooctadiene, C8H12", "Cp": "cyclopentadienyl, C5H5"}, "face": "Rh(211)", "about": "Part of a network of reactions for the thermal atomic layer deposition of Rh on itself. The slab was cut from the crystal at rev-vdW-DF2's lattice (a = 3.811 Å), and is 8.4 Å thick, with its lowest 50% of atoms held. It has (111) terraces three atoms wide, between (100) steps. In rev-vdW-DF2's tests of this slab with Cl, CO and an adatom, a finer k-mesh than the energies' moved an energy of adsorption by up to 0.02 eV (1.3%), a wider cell (where the site was the same) by 0.006 eV (0.4%), and more held layers by 0.03 eV (1.7%), where the percentages are of those energies' mean size. The clean slab has no moment in rev-vdW-DF2, but r²SCAN+rVV10 has a magnetic state that is 2 meV an atom lower, which isn't used.", "method": "Plane-wave PAW DFT in our DFT code. rev-vdW-DF2 made the structures and vibrations, from starts that learned potentials proposed, and r²SCAN+rVV10, optB88-vdW and RPBE are single points on those structures. optB88-vdW is close kin to rev-vdW-DF2, so their agreement shows little. RPBE has no dispersion, so it binds large fragments too weakly, to the slab and to each other. A star marks what is adsorbed. Energies are electronic, with no zero-point energy unless they say so. PET-MAD ran with D3 dispersion. The slab is Rh120, with its lowest 60 atoms held, in a cell of 1.78 nm² by 27.5 Å, with a dipole correction. Its k-mesh is 2×2 shifted for structures and 2×2 shifted for energies, which are extrapolated from a Gaussian smearing of 0.2 eV. Each energy had a search for lower electronic states. rev-vdW-DF2's also tested for a magnet, and the other methods have spin only where it found one. In a bond or a structure the slab's atoms are marked (s) and the layer's (l), and z is from the slab's highest atom under the layer alone. Atoms count as bonded within 1.22 times the sum of their covalent radii plus 0.1 Å, and hollows of different stacking aren't told apart. Wavenumbers are with the slab held still, so by the reduced mass the stretch of a bond to one of its atoms is too low, by up to about half where that atom is much the lighter. The layer is held still too, so the stretch of a heavy atom's bond to one of its light atoms can be several times too low. The layer's copies are spectators, and whatever the equation names is added to them. Every structure has that same count, which stay whole on the slab but are arranged anew, and its energy is taken against the layer alone, as its own search arranged it, which needn't be the lowest way. What is added can squeeze the spectators into the rest of a small cell, which can cost more than on a wide face at this coverage. Only a metal atom that is added, bare or in a complex, may bond to spectators, and not if one of its ligands is their like. Any other bond to one counts as another species, and so as another step. Whether such a layer would form, or last at a process's temperature, isn't tested here.", "the_layer_alone_in_rev-vdW-DF2": {"copies_by_their_bonds": {"C to 1 Rh (×5)": 2}}, "known_errors": ["Against 9 binding energies of H, O and small molecules on Ru, Rh and Ir, derived from measurements, the mean absolute error was 0.33 eV (29% of the mean size) in rev-vdW-DF2, 0.49 (43%) in r²SCAN+rVV10, 0.33 (29%) in optB88-vdW and 0.29 (25%) in RPBE. In rev-vdW-DF2, all of them were too strong. RPBE's error is mostly that of NH₃ and two alkanes, which it binds too weakly or not at all. In rev-vdW-DF2, 7 differences between them of over 0.2 eV (0.61 on average) were 25% off, and 100% had the right sign. So rev-vdW-DF2 missed our pass mark (0.2 eV and 25%, with differences under 50% off and 85% right in sign). Trends between faces are barely tested. No measured case had a halogen, a precursor or a large ligand, or was on Mo or a compound.", "In all 26 whole reactions that were checked against tabulated enthalpies (of metal halides, carbonyls and RuO₄), all four methods put the way from the gaseous precursor to the film too far uphill, by a mean 1.6 to 1.9 eV a molecule (47% to 57% of the mean size). Their spread doesn't show this error, and how it's shared among the steps is unknown.", "That check is of clean faces. Among spectators only two values were checked, water's binding among O on Ru and CO's barrier to burning among O on Rh (with 0.44 of a layer, against the measured 0.5), and the mean absolute error was 0.18 eV (20% of the mean size) in rev-vdW-DF2, 0.33 (37%) in r²SCAN+rVV10, 0.18 (21%) in optB88-vdW and 0.27 (30%) in RPBE. These are too few for a pass.", "A lower arrangement may exist. A fragment that is no step's reactant has seldom had such a start.", "Of 161 random states and tops on covered faces, a search twice as long from another seed found one lower by over 0.1 eV for 29 (18%), by 1.12 eV at most, and only a higher one for 25. It found one for 1 of the 2 that had none.", "In 14 random cases with no spin in the narrower cells, VASP's r²SCAN+rVV10 gave the saddles' heights over their two ends within 0.008 eV of this program's on average (1.0% of their mean size), and 0.04 eV at worst."], "search": "The learned potential PET-MAD relaxed 56 starts, and then 32 changes to the lowest. The starts brought the free molecule down onto the layer or into a hole in it, or took its poses from the clean face, so a lower form may lie behind a barrier. Another learned potential relaxed the lowest again. DFT relaxed 3 of the proposed structures.", "reaction": "Rh(cod)Cp(g) → Rh(cod)(Cp)*", "its_energy_eV": {"covered": {"rev-vdW-DF2": -2.67, "r²SCAN+rVV10": -3.36, "optB88-vdW": -2.54, "RPBE": 1.36, "range": "4.72 eV, 190% of their mean size (0.82 eV without RPBE)", "signs": "differ, but only by RPBE's"}, "clean": {"rev-vdW-DF2": -3.16, "r²SCAN+rVV10": -3.76, "optB88-vdW": -3.07, "RPBE": 0.18}}, "rise_from_the_clean_face_eV": {"rev-vdW-DF2": 0.5, "r²SCAN+rVV10": 0.4, "optB88-vdW": 0.53, "RPBE": 1.18, "range": "0.78 eV, 120% of their mean size (0.13 eV without RPBE)", "signs": "agree"}, "entrance": "PET-MAD pressed the molecule through the layer onto the slab and lifted it off in several ways, and DFT relaxed only the highest point of the lowest one or two, with the height of its centre held and springs that keep its bonds from stretching far, which can raise it. A point whose layer then moved by over 0.8 Å is passed over, so the easiest way in may be lower. It lay 4.5 Å from the slab, and at -0.16 eV against the free molecule in rev-vdW-DF2. So no clear barrier over the gas was seen, but the potential may hide one further in.", "in_rev-vdW-DF2": {"bonded": "Rh to 5 Rh; C to 1 Rh (×5)", "bonded_on_the_clean_face": "Rh to 5 Rh; C to 1 Rh (×5)", "bonds_to_the_slab_Å": {"Rh1–Rh(s)": [2.68, 2.69, 2.74, 2.74, 2.8], "C2–Rh(s)": [2.11], "C22–Rh(s)": [2.03], "C24–Rh(s)": [2.22], "C26–Rh(s)": [2.12], "C30–Rh(s)": [2.26]}, "own_bonds_Å": {"Rh1–C4": 2.23, "C2–C4": 1.47, "C4–C6": 1.53, "C6–C9": 1.54, "Rh1–C12": 2.21, "C9–C12": 1.51, "Rh1–C14": 2.21, "C12–C14": 1.4, "C14–C16": 1.51, "C2–C19": 1.51, "C16–C19": 1.54, "C22–C24": 1.48, "C24–C26": 1.49, "Rh1–C28": 2.17, "C26–C28": 1.5, "C22–C30": 1.47, "C28–C30": 1.48}, "bader_charge_e": -0.32, "bader_charges_e": {"Rh1": 0.27, "C2": -0.09, "C4": -0.09, "C6": 0.05, "C9": 0.05, "C12": -0.08, "C14": -0.1, "C16": 0.03, "C19": 0.04, "C22": -0.1, "C24": -0.1, "C26": -0.09, "C28": -0.07, "C30": -0.1}, "work_function_eV": {"the_layer_alone": 4.41, "with_it": 3.91}, "wavenumbers_cm-1": "72 79 103 129 133 141 168 178 192 204 214 226 265 275 292 317 330 339 384 400 450 511 554 558 569 622 670 723 730 732 749 760 773 777 807 812 843 855 861 888 898 906 925 941 954 959 967 985 1002 1014 1035 1047 1084 1114 1139 1167 1175 1190 1197 1209 1212 1214 1261 1269 1283 1291 1294 1313 1320 1331 1347 1394 1418 1431 1449 1464 2753 2814 2848 2872 2890 2897 2897 2901 2917 2921 2929 2941 2961 2980 3002 3019 3040", "to_the_nearest_spectators_Å": ["H15–H(l) 2.11", "H3–H(l) 2.22"], "structure_Å": "Rh1 0.00 0.00 0.94; C2 -2.43 1.15 2.12; H3 -3.52 1.00 2.26; C4 -1.63 -0.04 2.46; H5 -2.24 -0.94 2.29; C6 -0.98 -0.14 3.85; H7 -0.79 -1.21 4.05; H8 -1.72 0.17 4.61; C9 0.34 0.64 4.02; H10 1.03 0.07 4.65; H11 0.16 1.59 4.54; C12 0.99 0.94 2.68; H13 2.04 0.67 2.55; C14 0.47 1.95 1.86; H15 1.21 2.37 1.14; C16 -0.60 2.95 2.20; H17 -0.18 3.65 2.95; H18 -0.77 3.55 1.29; C19 -1.97 2.46 2.71; H20 -2.72 3.25 2.50; H21 -1.96 2.36 3.81; C22 -0.06 -4.14 1.45; H23 -0.30 -4.96 2.14; C24 1.31 -4.02 0.91; H25 1.98 -4.88 1.11; C26 1.81 -2.65 1.20; H27 2.75 -2.59 1.79; C28 0.67 -1.88 1.79; H29 0.92 -1.50 2.79; C30 -0.52 -2.77 1.76; H31 -1.27 -2.68 2.55; Rh(s) -0.17 1.31 -1.45; Rh(s) 0.37 -1.32 -1.43; Rh(s) 2.22 0.42 -0.71; Rh(s) -2.34 0.93 0.02; Rh(s) -1.71 -1.88 0.06; Rh(s) -1.34 -4.51 -0.09; Rh(s) 0.92 -4.02 -1.28; Rh(s) 2.71 -2.20 -0.67; H(l) 2.32 3.81 2.21; H(l) -4.42 -0.98 1.80"}, "doubts": ["Some of these results are doubtful; see the notes after them."], "notes_on_the_results": {"doubts": ["Rh(cod)(Cp)* has a ring that lies on the surface, and holds its Rh by only one carbon, so it's well on the way to splitting.", "Rh(cod)(Cp)* on the clean face has a ring that lies on the slab, and holds its Rh by only one carbon, so it's well on the way to splitting."]}, "run_times": ["a search for a fragment's layers with the learned potential PET-MAD (220 atoms): 8,551 s on 16 vCPUs (AMD EPYC).", "anneals by molecular dynamics, and relaxations with a learned potential, and not DFT (140 atoms): 132 s on one shared H100.", "relaxations with a learned potential, and not DFT, 2 runs (140 to 171 atoms): 1 to 3 s each on one shared H100.", "rev-vdW-DF2 relaxation of a slab in our DFT code, 7 runs (140 to 171 atoms): 263 to 2,593 s each on 16 vCPUs (AMD EPYC, Intel Xeon).", "rev-vdW-DF2 single point on a slab in our DFT code, with a search for lower electronic states, 6 runs (140 to 171 atoms): 98 to 1,460 s each on 16 vCPUs (AMD EPYC, Intel Xeon).", "a search for a fragment's poses with the learned potential PET-MAD (151 atoms): 1,930 s on 16 vCPUs (Intel Xeon).", "a search for a fragment's poses among spectators with the learned potential PET-MAD (171 atoms): 2,478 s on 16 vCPUs (AMD EPYC).", "r²SCAN+rVV10 single point on a slab in our DFT code, with a search for lower electronic states, 4 runs (140 to 171 atoms): 436 to 762 s each on 16 vCPUs (AMD EPYC, Intel Xeon).", "optB88-vdW single point on a slab in our DFT code, with a search for lower electronic states, 4 runs (140 to 171 atoms): 103 to 390 s each on 16 vCPUs (AMD EPYC, Intel Xeon).", "RPBE single point on a slab in our DFT code, with a search for lower electronic states, 4 runs (140 to 171 atoms): 96 to 626 s each on 16 vCPUs (AMD EPYC, Intel Xeon).", "rev-vdW-DF2 force constants of an adsorbate by finite differences in our DFT code, 6 runs (171 atoms): 1,888 to 5,258 s each on 16 vCPUs (AMD EPYC, Intel Xeon).", "rev-vdW-DF2 relaxation with a molecule's height held in our DFT code, with the learned potential PET-MAD choosing the steps, 2 runs (171 atoms): 635 to 740 s each on 16 vCPUs (AMD EPYC)."]}